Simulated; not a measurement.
{"formula": "CuCl", "space_group": "F-43m", "property": "relaxed structure and ground state", "method": {"name": "revPBE", "program": "dft", "in_general": "The crystal is relaxed with density functional theory in a plane-wave PAW code, using revPBE, a GGA functional, with spin. DFT starts from a learned potential's guess (PET-MAD or PET-OMat) where that lies near the starting structure, and from the starting structure too where the guess goes far. A few collinear magnetic orders are tried wherever a moment survives, and the relaxation keeps the starting symmetry unless such an order lowers it. All this is at 0 K, for perfectly ordered crystals, without zero-point energy, spin–orbit coupling, a Hubbard U or long-range dispersion forces."}, "structure": {"cell": {"a": 5.508}, "sites": [["Cu", "4a", 0, 0, 0], ["Cl", "4c", 0.25, 0.25, 0.25]], "relaxed_in": "revPBE", "starting_structure": "a measured one from the Crystallography Open Database", "before_relaxation": {"space_group": "F-43m", "cell": {"a": 5.42}, "sites": [["Cu", "4a", 0, 0, 0], ["Cl", "4c", 0.25, 0.25, 0.25]]}}, "values": {"volume_Å3_per_atom": 20.89, "density_g_per_cm3": 3.93, "formation_energy_eV_per_atom": -0.338, "band_gap_eV": 0.56, "least_direct_gap_eV": 0.56, "magnetic_order": "none"}, "measured": ["Measured at an unlisted temperature: a = 5.420 Å (Hull and Keen, Physical Review B, 1994; COD 9013925). The relaxed volume is 5.0% larger."], "notes_on_the_results": {"notes": ["Relaxed CuCl: space group F-43m, 2 atoms in the primitive cell, 20.89 Å³ per atom, 3.93 g/cm³", "Neighbours: Cu has 4 Cl at 2.39 Å [CuCl₄ tetrahedron]. Cl has 4 Cu at 2.39 Å. The shortest Cu–Cu distance is 3.89 Å.", "Formation energy: −0.338 eV per atom, from fcc Cu (space group Fm-3m) and Cl₂ molecules.", "Magnetism: no moments. No lower state came from starting with parallel or opposed spins.", "Band gap (revPBE): 0.56 eV, direct, at Γ."]}, "run_times": {"this_calculation": ["revPBE single point, 6 runs: from 1 s (2 atoms, 6×6×6 k-mesh, spin-polarised) to 16 s (4 atoms, 256 k-points, spin-polarised, light settings) on 4 vCPUs, summing to 22 s.", "revPBE relaxation (2 atoms, 8×8×8 k-mesh, 6 steps): 5 s on 4 vCPUs (Intel Xeon).", "revPBE single point with band energies, 2 runs (2 atoms, 8×8×8 k-mesh): 1 s (bands at 2 k-points) and 2 s (bands at 108 k-points) on 4 vCPUs (Intel Xeon).", "Together these used 2.0 vCPU-minutes."]}}